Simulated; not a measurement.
{"formula": "CoIrGe", "space_group": "Pnma", "property": "magnetocrystalline anisotropy and orbital moments", "method": {"name": "r²SCAN with spin–orbit coupling, in the projected form, by second variation, summed by tetrahedra, without the spins' canting", "program": "dft", "known_error": "On 20 ferromagnetic metals in our tests, given their measured structures and orders, it had the measured easy direction for 16 and the anisotropy constant within a factor of two for 10, but another order can reverse its sign. r²SCAN has no unique form for spins that can tilt. On 60 random magnets with small cells, in the DFT code but with smearing, older PAW data and coarser k-meshes, the spin–orbit part in its multicollinear form, which we trust less, differed from the projected form's by a median of 21%, and had the other sign for 6."}, "notes": ["The anisotropy field is 2K/M, the magnetic hardness is √(K/μ₀M²), and the bound on the energy product is for a coercivity as large as that field.", "With so heavy an element, second variation can be a third off a self-consistent result.", "The anisotropy is for 0 K, and includes the dipolar energy. We haven't tested the orbital moments against measurements.", "The remaining notes are on the crystal's structure and ground state.", "r²SCAN puts the magnetic metals Cr, Fe and Co too low in energy beside many of their compounds, so one that has been made can seem unstable, most of all where that element is among its competing phases.", "r²SCAN can give a metal moments that are too large, or that the real one lacks, and can choose the wrong order."], "caution": "The crystal's structure or ground state is in some doubt; see the notes after the results.", "values": {"anisotropy_constant_MJ_per_m3": 2.5, "anisotropy_energy_meV_per_magnetic_atom": 0.61, "easy_axis": "c", "hard_axis": "a", "direction_is_clear_of_the_k_point_error": true, "anisotropy_field_T": 14, "magnetic_hardness_parameter": 3.99, "bound_on_the_energy_product_kJ_per_m3": 39, "spin_magnetisation_T": 0.44, "orbital_moments_μB": {"spins along c": {"Co": 0.039, "Ir": -0.012}, "spins along b": {"Co": 0.056, "Ir": -0.008}}}, "structure": {"cell": {"a": 5.148, "b": 3.987, "c": 7.68}, "sites": [["Co", "4c", 0.0352, 0.25, 0.2268], ["Ir", "4c", 0.1865, 0.25, 0.5589], ["Ge", "4c", 0.1877, 0.25, 0.8876]], "relaxed_in": "r²SCAN", "starting_structure": "a calculated one from the Alexandria database"}, "ground_state": {"method": "r²SCAN", "program": "dft", "energy_above_hull_meV_per_atom": 119, "magnetic_order": "ferromagnetic", "kind_of_order_is_decided_in_this_method": false}, "notes_on_the_results": {"notes": ["Spin–orbit coupling is added to the collinear state by second variation. In r²SCAN the spin moments within atomic spheres are Co 1.60, Ir 0.07, Ge −0.03 μB.", "The easiest direction is c. Spins along b cost 0.61 meV per magnetic atom more, and along a, the hardest, 0.69. The barrier between the first two is K = 2.50 MJ/m³, to within about 0.20 from the k-points and how they are summed.", "In meV per magnetic atom, the energy along b less that along c is made of +0.52 from spin–orbit coupling in second variation with smearing, +0.10 from removing the smearing and +0.00 from the dipolar fields between the atoms (without a sample's shape). Half the change in each element's spin–orbit energy is Co −0.30, Ir +0.69, Ge +0.06. That splits what two elements cause together equally between them, and would add up to the first part if second order were exact.", "Orbital moments are means over a site's atoms, projected on orthogonalised (Löwdin) atomic orbitals, in second variation, and positive where parallel to the atom's spin.", "The dipolar part is summed over the spin density of the run without spin–orbit coupling. It leaves out each atom's field on itself, taking an atom to be all the points that lie nearest to it.", "In its projected form, r²SCAN sees the spin density only along the direction that is being tested, so a tilt of the spins away from that direction has no exchange field. Symmetry lets the spins cant when they lie along some of these directions. The projected form leaves out the energy of that canting, which can exceed the whole anisotropy, and reverse its sign.", "The finest k-mesh has 6,912 points. The directions' energies are summed on it by tetrahedra, which have no smearing but converge more slowly with the k-mesh. The density, the spin and orbital moments and the elements' shares have a Gaussian smearing of 0.1 eV. The PAW data and the cutoff, of 627 eV, are the defaults of the DFT code.", "The remaining notes are on the crystal's structure and ground state.", "The magnetic order is undecided, since the lowest states are too close to rank with confidence."]}, "run_times": {"this_property": ["r²SCAN single point (12 atoms, 256 k-points, spin-polarised): 48 s on 8 vCPUs (Intel Xeon).", "NumPy and SciPy, dipolar sum over the spin density: 8 s on 8 vCPUs (Intel Xeon).", "r²SCAN single point with force-theorem magnetic anisotropy, continued from the converged state, 2 runs (12 atoms, 256 k-points, spin-polarised): 7.2 min (2,048-point k-mesh for the non-self-consistent bands) and 17 min (6,912-point k-mesh for the non-self-consistent bands) on 8 vCPUs (Intel Xeon).", "Together these used 3.4 vCPU-hours."]}}